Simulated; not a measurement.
{"formula": "Fr2LiCr3F12", "space_group": "R-3m", "property": "relaxed structure and formation energy", "method": {"name": "r²SCAN+U (U = 1 eV on Cr)", "program": "dft", "known_error": "On oxides and halides with a U in our tests, it missed measured formation enthalpies by 0.03 eV per atom and volumes by 1% on average."}, "notes": ["DFT took every step of the relaxation. No distortion of lower symmetry was looked for, except any that an order of spins or orbitals brings, so the crystal may be unstable against one.", "The values with spin–orbit coupling rest on a further run, with no atom moved and the spins started along c. All the others leave it out.", "The hull is built from a list of measured and predicted phases of these elements, in the same method. Most of those were relaxed by a learned potential and then loosely by DFT, which in a few left the potential's cell as it was.", "The energies of the metals with a U, and of O₂, F₂ and Cl₂, each have a shift that is fitted to measured formation enthalpies.", "In our tests on fluorides of Cr and Co, the method favoured the metal's higher valence by about 0.2 eV per metal atom, which bears on the energy above the hull.", "A label such as F1 counts that element's sites, in the structure's order.", "The formation energy is relative to bcc Fr (a calculated form, as the solid has never been made), bcc Li, Cr's fitted energy and F₂'s fitted energy.", "Our list of phases has no other structure of this formula, so none was compared.", "Nearly all the compounds of Fr from which the hull is built are copies of like elements' compounds, so a missing competing phase is likelier than usual.", "Francium has no stable isotope, so this crystal is radioactive.", "In our tests on five chlorides and bromides, the gap in r²SCAN with a U was up to 1.5 eV too narrow. We have tested no fluoride, whose gap may be several eV too narrow.", "r²SCAN+U can choose the wrong magnetic order, or give one to a crystal that really has none."], "caution": "Some of these results are doubtful; see the notes after them.", "structure": {"cell": {"a": 7.258, "c": 17.973}, "sites": [["Fr", "6c", 0, 0, 0.37], ["Li", "3a", 0, 0, 0], ["Cr", "9d", 0.5, 0, 0.5], ["F", "18h", 0.1282, 0.8718, 0.1866], ["F", "18h", 0.1333, 0.8667, 0.9347]], "relaxed_in": "r²SCAN+U (U = 1 eV on Cr)", "before_relaxation": {"source": "a guess, made by putting other elements into another crystal's structure, with its cell estimated from like compounds, by learned potentials and a fit to DFT's volumes", "space_group": "R-3m", "cell": {"a": 7.253, "c": 18.108}, "sites": [["Fr", "6c", 0, 0, 0.3682], ["Li", "3a", 0, 0, 0], ["Cr", "9d", 0.5, 0, 0.5], ["F", "18h", 0.1297, 0.8703, 0.1877], ["F", "18h", 0.1325, 0.8675, 0.935]]}}, "values": {"formation_energy_eV_per_atom": -3.114, "energy_above_hull_meV_per_atom": 0, "band_gap_eV": 3.04, "gap_is_direct": true, "least_direct_gap_eV": 3.04, "density_g_per_cm3": 5.08, "volume_Å3_per_atom": 15.18, "magnetic_order": "ferromagnetic", "kind_of_order_is_decided_in_this_method": false, "net_moment_μB_per_formula_unit": 9.0, "formation_energy_with_spin_orbit_eV_per_atom": -3.113, "band_gap_with_spin_orbit_eV": 3.03, "dimensions_of_bonding": 3, "is_polar": false, "nearest_neighbours_Å": {"Cr–F": 1.87, "Li–F": 2.05, "Fr–F": 3.11}, "neighbours": {"Fr": "18 F (6 at 3.11 to 3.25 and 12 at 3.67 to 3.73 Å)", "Li": "6 F at 2.05 Å [LiF₆ octahedron]", "Cr": "6 F (2 at 1.87 and 4 at 1.93 Å) [CrF₆ octahedron]", "F1": "2 Cr at 1.93 Å (140° apart) and 1 Fr at 3.25 Å", "F2": "1 Cr at 1.87 Å, 1 Li at 2.05 Å and 3 Fr (1 at 3.11 and 2 at 3.69 Å)"}, "shortest_distances_of_other_pairs_Å": {"Cr–Cr": 3.63, "Li–Cr": 3.66}, "lowest_mixture_of_other_formulas": [{"formula": "FrCrF4", "space_group": "P-62m", "share_of_atoms": 0.667, "formation_energy_eV_per_atom": -3.089, "structure_is_by_analogy": true}, {"formula": "LiCrF4", "space_group": "P2_1/c", "share_of_atoms": 0.333, "formation_energy_eV_per_atom": -3.106, "structure_is_by_analogy": true}], "energy_above_that_mixture_meV_per_atom": -19}, "notes_on_the_results": {"notes": ["The lowest orders that were compared lie within 1 meV per magnetic atom of each other, so in this method the crystal would order only below about 10 K, if at all, unless other pairs of spins couple more strongly.", "Through its 6 F, Li shares corners with 6 Cr. Through its 6 F, Cr shares corners with 2 Li and 4 Cr (Cr–F–Cr 140°). That count leaves out Fr.", "The relaxed crystal is itself among the listed phases, one built by analogy with a form of Cs₂LiCr₃F₁₂.", "The magnetic order is undecided, since the lowest states are too close to rank with confidence.", "Occupations of the d shells' natural orbitals, out of 1 for each spin, with U = 1 eV on Cr: Cr, majority 0.97 × 3, 0.26, 0.21 and minority 0.21, 0.17, 0.10 × 2, 0.07.", "The band gap is direct, at the zone-boundary point k = (0, 0, 1.5). Both edges of the gap belong to the majority spin. The valence bands are as high at Γ, to within 0.01 eV. Here k is in the reciprocal axes of the conventional cell."]}, "run_times": {"relaxation_and_ground_state": ["r²SCAN+U single point, 6 runs (18 atoms): from 20 s (50 k-points, light settings) to 87 s (4×4×4 k-mesh, spin-polarised, light settings) on 4 vCPUs (Intel Xeon), summing to 4.4 min.", "r²SCAN+U single point, 8 runs (spin-polarised): from 8 s (36 atoms, 25 k-points, light settings) to 1.9 min (18 atoms, 6×6×6 k-mesh) on 16 vCPUs, summing to 5.5 min.", "r²SCAN+U relaxation (18 atoms, 50 k-points, spin-polarised, 6 steps): 34 s on 16 vCPUs (AMD EPYC).", "r²SCAN+U single point with band energies, 2 runs (18 atoms, 6×6×6 k-mesh, spin-polarised): 16 s (bands at 33 k-points) and 30 s (bands at 31 k-points) on 16 vCPUs.", "r²SCAN+U single point with band energies (18 atoms, 3×3×3 k-mesh, bands at 13 k-points, spin-polarised): 54 s on 4 vCPUs (Intel Xeon).", "r²SCAN+U+SOC single point with band energies (18 atoms, 3×3×3 k-mesh, bands at 13 k-points): 32 s on 16 vCPUs (AMD EPYC).", "Together these used 2.3 vCPU-hours."]}}